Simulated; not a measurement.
{"formula": "FeGa2S4", "space_group": "P-3m1", "property": "dielectric response", "method": {"name": "r²SCAN+rVV10 finite displacements for the vibrations and the Born charges, by forces and Berry phases, and PBEsol+U (U = 3.5 eV on Fe) perturbation theory for the electronic permittivity, at 0 K, in its magnetic order and averaged over that order's domains", "program": "dft", "known_error": "In our tests on magnetic insulators, nearly all with a U, PBEsol's electronic permittivity on its own structures was typically 17% above the measured one (17 crystals, whose mean errors ran from 5 to 40%), and in CrN, where it stood in as it does here, both permittivities were about 35% above those of one measured film, but no tested crystal was made of layers or chains."}, "notes": ["The indices and the reflectance, at normal incidence, hold well below the gap and above the vibrations, and the polarisability is by Clausius and Mossotti's relation. A single permittivity is a mean over directions, and the single index and the reflectance follow from the mean electronic permittivity. The principal indices are listed lowest first, and the birefringence is their spread.", "Tensors have x along a and y in the plane of a and b, and a Born tensor is that of the atom at its site's listed position, with a row for each direction of the field. An element's sites are numbered in the structure's order.", "The listed frequencies are harmonic, at Γ and transverse, with each degenerate set given once. Stability away from Γ wasn't calculated.", "The remaining notes are on the crystal's structure and ground state.", "A real form can lie above another if it is made at high pressure or temperature. DFT can also misrank two forms, as r²SCAN puts rutile above anatase, and hcp Co above bcc.", "Without a U, the gap in r²SCAN+rVV10 of a compound with moments on an open d shell can be several times too narrow.", "r²SCAN+rVV10 can choose the wrong magnetic order, or give one to a crystal that really has none."], "caution": "Some of these results are doubtful; see the notes after them.", "structure": {"cell": {"a": 3.638, "c": 12.181}, "sites": [["Fe", "1a", 0, 0, 0], ["Ga", "2d", "1/3", "2/3", 0.2864], ["S", "2d", "1/3", "2/3", 0.1059], ["S", "2d", "1/3", "2/3", 0.6305]], "relaxed_in": "r²SCAN+rVV10", "starting_structure": "a measured one from the Crystallography Open Database"}, "values": {"static_permittivity": 9.64, "electronic_permittivity": 6.8, "ionic_permittivity": 2.84, "refractive_index": 2.61, "principal_refractive_indices": [2.495, 2.661, 2.661], "birefringence": 0.166, "reflectance_below_the_gap": 0.198, "electronic_polarisability_Å3_per_formula_unit": 22.0, "static_permittivity_tensor": [[10.9, 0, 0], [0, 10.9, 0], [0, 0, 7.11]], "electronic_permittivity_tensor": [[7.08, 0, 0], [0, 7.08, 0], [0, 0, 6.23]], "born_charges_e": [{"site": "Fe", "mean": 1.7, "tensor": [[2.12, 0, 0], [0, 2.12, 0], [0, 0, 0.86]]}, {"site": "Ga", "mean": 2.44, "tensor": [[2.65, 0, 0], [0, 2.65, 0], [0, 0, 2.03]]}, {"site": "S1", "mean": -1.33, "tensor": [[-1.33, 0, 0], [0, -1.33, 0], [0, 0, -1.35]]}, {"site": "S2", "mean": -1.96, "tensor": [[-2.38, 0, 0], [0, -2.38, 0], [0, 0, -1.11]]}], "infrared_active_frequencies_cm-1": [59, 190, 236, 287, 306, 402], "permittivity_that_each_adds": [0.06, 0.05, 1.14, 1.34, 0.06, 0.19], "other_optical_frequencies_cm-1": [41, 122, 165, 288, 316, 450], "highest_polar_longitudinal_frequency_cm-1": 421}, "ground_state": {"method": "r²SCAN+rVV10", "program": "dft", "energy_above_hull_meV_per_atom": 27, "magnetic_order": "antiferromagnetic"}, "notes_on_the_results": {"notes": ["Perturbation theory here doesn't take r²SCAN with spin, so the electronic permittivity is PBEsol+U's, on the same structure. HSE06 gave no electronic permittivity. Its response stopped, since the state that its electrons had reached wasn't a minimum of the energy. So PBEsol stood in for HSE06, with a U of 3.5 eV on Fe. In our tests PBEsol+U's value was 8 to 34% above HSE06's in seven magnets, and 81% in one with a narrow gap, so it doesn't compare well with another crystal's in HSE06.", "Of the 2.84 that the ions add to the mean permittivity, 1.34 comes from the vibration at 287 cm⁻¹ (kinetic energy 71% S and 29% Ga) and 1.14 from that at 236 cm⁻¹ (55% S and 43% Fe). The polar vibrations' mean frequency, weighted by what each adds and taken over inverse squares, is 264 cm⁻¹. That leaves out those under 190 cm⁻¹, which together add only 0.06.", "The lowest optical vibration's kinetic energy is 71% Ga and 29% S, and the highest one's 76% S and 24% Ga.", "With so narrow a gap the electronic permittivity can be far off.", "The structure's symmetry forbids piezoelectricity.", "For comparison, the crystal was relaxed again and calculated wholly in PBEsol, with a U of 3.5 eV on Fe, without dispersion forces. Its volume there is 2.2% larger, and its space group is P2_1/m. That gives a mean electronic permittivity of 6.57 and a static one of 9.60, with the lowest vibration at 34 cm⁻¹. That relaxation, and any run in PBEsol with phonons or Berry phases, count in this record's times, but not in its values.", "Before they were made to add up to zero, the Born charges missed that by 0.01 e per atom. So single entries may be off by up to about a tenth of e, and the figures that rest on them by several per cent.", "The remaining notes are on the crystal's structure and ground state.", "The crystal lies 27 meV per atom above another structure of this formula, one from our own calculations in space group P-42m.", "In its magnetic order, a distortion shifts atoms by up to 0.07 Å, which is averaged out in the structure that is given."]}, "run_times": {"this_property": ["r²SCAN+rVV10 finite-difference Γ-point phonons with their ground state (28 atoms, 84 k-points, spin-polarised): 3.5 h on 16 vCPUs (AMD EPYC).", "r²SCAN+rVV10 single point with Berry-phase polarisation, 28 runs (28 atoms, 90 k-points, spin-polarised): 5.2 to 19 min each on 16 vCPUs, summing to 4.2 h.", "r²SCAN+rVV10 single point with Berry-phase polarisation (28 atoms, 90 k-points, spin-polarised): 8.2 min on 32 vCPUs (AMD EPYC).", "HSE06 single point (28 atoms, 20 k-points, spin-polarised): 2.9 min on 16 vCPUs (AMD EPYC).", "HSE06 DFPT permittivity and Born charges with their ground state, stopped by an error, 2 runs (28 atoms, 20 k-points, spin-polarised): 43 to 52 min each on 32 vCPUs (AMD EPYC).", "PBEsol+U single point, 4 runs (28 atoms, 20 k-points, spin-polarised): 43 to 51 s each on 4 vCPUs (AMD EPYC), summing to 3.1 min.", "PBEsol+U single point, 2 runs (28 atoms, spin-polarised): 37 s (84 k-points) and 57 s (96 k-points) on 16 vCPUs (AMD EPYC).", "PBEsol+U search for the lowest filling of the orbitals, 2 runs (28 atoms, 4 k-points, spin-polarised, light settings): 3.9 to 4.0 min each on 4 vCPUs (AMD EPYC).", "PBEsol+U single point with band energies, 4 runs (28 atoms, 84 k-points, spin-polarised): from 47 s (bands at 20 k-points) to 1.9 min (bands at 96 k-points) on 16 vCPUs (AMD EPYC), summing to 5.2 min.", "PBEsol+U DFPT permittivity and Born charges with their ground state (28 atoms, 84 k-points, 224-point k-mesh for the field's response in a reduced basis, spin-polarised): 18 min on 32 vCPUs (AMD EPYC).", "PBEsol+U relaxation, 4 runs (28 atoms, spin-polarised): from 21 s (36 k-points, 2 steps) to 77 s (32 k-points, 7 steps) on 16 vCPUs (AMD EPYC), summing to 3.1 min.", "PBEsol+U DFPT Γ-point phonons, permittivity and Born charges with their ground state (28 atoms, 84 k-points, 224-point k-mesh for the field's response in a reduced basis, spin-polarised): 4.4 h on 32 vCPUs (AMD EPYC).", "Together these used 334 vCPU-hours."]}}